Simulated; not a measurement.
{"formula": "Rb2Sc2NpTe6", "space_group": "C2/m", "property": "magnetic ordering temperature, exchange couplings and magnons", "method": {"name": "r²SCAN+rVV10 fit to collinear orders' energies, with a classical Monte Carlo", "program": "The DFT code and UppASD 6.0.2", "known_error": "Our tests had too few crystals with such spins to give its error."}, "notes": ["These values belong to the calculated collinear order, which may well not be the real one, and another order would have others.", "The couplings are from the energies of collinear orders, with the relaxed crystal held. 10 runs were made, in cells of up to 22 atoms. The k-meshes have 24 to 30 points.", "The Curie–Weiss temperature is much rougher than an ordering temperature, and can have the wrong sign where couplings compete.", "With the same couplings, quantum spins S would have mean-field and Curie–Weiss temperatures (S + 1)/S times as large as these classical ones.", "The remaining notes are on the crystal's structure and ground state.", "A partly filled 5f shell has several states in r²SCAN, and a calculation can end in one that is up to 0.1 eV per atom above the lowest, with another gap and another ranking of the magnetic orders.", "The ground state's moments on neptunium are the spins alone, without the orbital moments that spin–orbit coupling brings. The real moments on neptunium, and their order, may be quite different, or they may vanish.", "With moments on an open 5f shell, the gap in r²SCAN+rVV10 was typically one to two thirds of HSE06's in our tests, both without spin–orbit coupling, which may narrow them.", "With spin–orbit coupling a gap in r²SCAN+rVV10 is usually too narrow, so it needn't be nearer the real one than the gap without.", "r²SCAN+rVV10 can choose the wrong magnetic order, or give one to a crystal that really has none."], "caution": "Some of these results are doubtful; see the notes after them.", "values": {"neel_temperature_K": null}, "structure": {"cell": {"a": 7.387, "b": 12.852, "c": 8.954, "beta": 105.66}, "sites": [["Rb", "4g", 0, 0.1633, 0], ["Sc", "4h", 0, 0.3323, 0.5], ["Np", "2c", 0, 0, 0.5], ["Te", "4i", 0.2828, 0, 0.3062], ["Te", "8j", 0.2364, 0.1703, 0.6944]], "relaxed_in": "r²SCAN+rVV10", "starting_structure": "a calculated one from the Alexandria database"}, "ground_state": {"method": "r²SCAN+rVV10", "program": "dft", "energy_above_hull_meV_per_atom": 31, "magnetic_order": "antiferromagnetic"}, "notes_on_the_results": {"notes": ["Because of the f moments of Np, none of the figures below is given as a value.", "They are fitted to E = −Σ J e·e over pairs of unit vectors, so a positive J favours parallel spins. There are 3 couplings, out to 9.0 Å, which take in those of longer bonds. Of the couplings, 1 is too small to tell from none, and taken as none. The fit misses the energies by 0.07 meV per spin, where those energies span 9.4 meV per spin. The spins are Np 3.0 μB, by the orders' net moments. Spin–orbit coupling is left out, and the functional describes the f moments of Np badly, so what follows may be far from the truth. One of the orders lies 3.1 meV per spin below the calculated order.", "The chief couplings in meV, each with the first atom's number of such neighbours and how their spins lie: Np–Np −0.79 (2 at 7.39 Å, opposed), −2.32 (4 at 7.41 Å, half opposed).", "All of one atom's couplings add up to: Np +1.57 meV. In such a sum each counts as positive where it favours this order. In the model, parallel spins lie 6.2 meV per spin above this order, with the structure held.", "Cooled in UppASD, the model ends in a spiral or canted state, 3.1 meV per spin below this order. That gain is 79.6% of the cooled state's energy. In that state the Np–Np pairs at 7.39 Å that are opposed in this order have a mean cosine of +1.00, and the Np–Np pairs at 7.41 Å that are parallel in this order have a mean cosine of −1.00.", "In a classical Monte Carlo (UppASD) the cooled state orders at 9.8 K, against 30 K in mean field. That state isn't the collinear order that was calculated. In one direction its order has next to no stiffness, since its layers or chains are hardly coupled or since couplings cancel, and a lone layer or chain of such spins never quite orders. So the Monte Carlo's figure is only an estimate: the temperature at which the order spreads across the finite sample that was simulated, or across one of its layers. Whether and where the real crystal orders would depend on its anisotropy and on quantum fluctuations, which are left out. The Curie–Weiss temperature is −42 K for these classical spins.", "The remaining notes are on the crystal's structure and ground state.", "The ground state's band edges weren't searched for again with spin–orbit coupling, so its gap with that may be too wide."]}, "run_times": {"this_property": ["r²SCAN+rVV10 single point, 10 runs (22 atoms, spin-polarised): from 48 s to 13 min (both of those: 24 k-points) on 16 vCPUs, summing to 46 min.", "UppASD, classical Heisenberg Monte Carlo temperature scan with the model's ground state (2 spins and 6 couplings per cell, supercells of some thousands of spins): 94 s on 16 vCPUs (AMD EPYC).", "Together these used 13 vCPU-hours."]}}